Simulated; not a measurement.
{"what": "The passage of one Fe atom through monolayer 1H-TaS₂ with no defect.", "series": ["Metals through monolayer 1H-TaS₂ with no defect (the metal changes)", "Fe through openings in monolayer 1H-TaS₂ (the opening changes)", "Fe through sheets with no defect (the sheet changes)"], "method": "Plane-wave PAW DFT in our DFT code, with a smooth cutoff about 510 eV, Gaussian smearing of 0.1 eV, a dipole correction and a search for lower electronic states at each minimum and top. Structures, and every value that names no other method, are from rev-vdW-DF2 on a shifted 2×2 k-mesh, at its own lattice constant. The values of r²SCAN+rVV10, RPBE are single points at those structures, and not their own minima or saddles. RPBE has no dispersion. In our tests r²SCAN+rVV10 made cells of this sheet magnetic with no guest, which is probably false and makes that method's values noisy. Each value under energies includes the change that rev-vdW-DF2 gave on a shifted 4×4 k-mesh. The periodic cell is neutral, with one guest, and the sheet free-standing, with no substrate, metal film or field. Energies are static, with no zero-point or thermal terms, and with collinear spin and no spin–orbit coupling.", "search": "The learned potential PET-MAD-S 1.6 proposed the structures: it dropped the atom on up to ten spots of each face (or of one, where they're alike) and put it at 16 random places in the sheet, all within 2.5 Å of the cell's middle, and relaxed 15 ways through, of which 3 had their minima relaxed in DFT. The minima and tops given here were then relaxed in rev-vdW-DF2, with every atom free and the cell fixed, the tops by a climbing elastic band. The atom was also dropped on any of the usual sites that those lacked in rev-vdW-DF2 itself. The path is the lowest over all those hops, which may be joined through copies by symmetry. Hops that looked far lower than the highest weren't climbed. No path was tried on which the atom stays behind in place of one of the sheet's, so a lower route may exist.", "lab_check": "The barriers are unchecked, as we found no measured one for a metal's passage through a known opening. Against related measurements, mostly on supported sheets or bulk crystals, r²SCAN+rVV10 missed two of our marks. Taking a top under the free atom's energy plus 0.3 eV as passable, it gave 4 of 5 reported outcomes (3 of them inferred with DFT's help), but not the only one that was blocked, Au at bilayer silica. For K on graphene it gave a binding 46% (0.46 eV) stronger, and a height just over 7% lower, than those on graphite, against marks of 25% and 7%. It met our marks on 6 bond lengths in graphene's holes (1.2% off on average; 4 are EXAFS fits of N-doped carbon powders) and on adatoms' sites and magnetism (5 of 6 right, but not Co's site).", "known_errors": "The search can miss a lower path or minimum. A second one, with other random starts and twice the effort, moved 5 of 58 random cases' barriers by over 0.1 eV: one down by 0.4 eV (53%), and four up by 8 to 14%. Another learned potential led DFT to a barrier over 0.1 eV lower in 2 of 27 (by 4 to 5%), and to such a deeper minimum in 1 of 28 (by 7% of its binding). Cells about twice as large moved 10 barriers by 0.05 eV on average (1.5% of their mean, but 45% of the smallest), and their binding energies by up to 7%, though the cases that depend most on the k-mesh weren't among them. In 4 cases VASP, on the same structures, differed by up to 0.02 eV in the barrier (at most 8%) and up to 0.13 eV in the binding energy (29% of that one).", "definitions": "A minimum counts if the guest has pulled none of the sheet's atoms from its place, or else only where no other was found. A landing is the lowest such one that an atom dropped from that side relaxed into, which can lie within the sheet, or at which the proposed paths stopped at over 2.1 Å from the middle on that side, if the way from there has the same top. A barrier is the path's top over that landing, so it leaves out the energy to get away again afterwards. The binding energy is the free atom's and the empty sheet's, less that of the deepest minimum that counts, which needn't lie on the path. A height is over the sheet's middle plane, as that lies about the atom. The solid metal is bcc Fe.", "empty_sheet": {"cell": "Ta16S32", "unstrained_lattice_constant_A": 3.325, "faces_are_alike": true, "widest_straight_channel_radius_to_the_nuclei_A": 1.92, "cell_moment_muB": {"rev-vdW-DF2": 0.0, "r²SCAN+rVV10": 0.02, "RPBE": 0.05}, "work_function_of_the_upper_face_eV": 6.12}, "free_atom_moment_muB": {"rev-vdW-DF2": 4.0, "r²SCAN+rVV10": 4.0, "RPBE": 4.0}, "outcome": "In rev-vdW-DF2 the cell's moment is 5 μB at the upper landing and 1 at the top, so the barrier assumes that the spin changes freely on the way.", "energies": {"barrier_from_above_eV": {"rev-vdW-DF2": 2.34, "r²SCAN+rVV10": 2.85, "RPBE": 2.63}, "binding_energy_eV": {"rev-vdW-DF2": 4.33, "r²SCAN+rVV10": 3.96, "RPBE": 3.55}, "top_over_the_free_atom_eV": {"rev-vdW-DF2": -1.99, "r²SCAN+rVV10": -1.11, "RPBE": -0.92}, "deepest_minimum_over_the_solid_metal_eV": {"rev-vdW-DF2": 0.7}, "top_over_the_solid_metal_eV": {"rev-vdW-DF2": 3.05}}, "agreement": {"barrier_from_above": "The 3 functionals span 0.51 eV (22% of rev-vdW-DF2's value), and agree on the sign.", "binding_energy": "The 3 functionals span 0.78 eV (18% of rev-vdW-DF2's value), and agree on the sign.", "top_over_the_free_atom": "The 3 functionals span 1.07 eV (54% of rev-vdW-DF2's value), and agree on the sign."}, "rates": {"about": "log₁₀ of the passages a second of an atom at the upper landing, by Arrhenius's law with an assumed, and not calculated, attempt frequency of 10¹³ per second. It leaves out getting away on the far side, and the atom's leaving by easier ways.", "at_100_C": {"rev-vdW-DF2": -18.6, "r²SCAN+rVV10": -25.5, "RPBE": -22.5, "spread_in_decades": 6.9}, "at_400_C": {"rev-vdW-DF2": -4.5, "r²SCAN+rVV10": -8.3, "RPBE": -6.7, "spread_in_decades": 3.8}}, "landing_from_above": {"height_A": 1.99, "nearest_neighbours_A": {"S": [2.15, 2.15, 2.15], "Ta": [2.79, 2.79, 2.8]}, "guest_hirshfeld_moment_muB": 2.69, "guest_bader_charge_e": 0.6, "largest_move_of_a_sheet_atom_A": 0.22, "cell_moment_muB": {"rev-vdW-DF2": 4.66, "r²SCAN+rVV10": 5.92, "RPBE": 5.15}, "work_function_of_the_upper_face_eV": 5.72}, "top_of_the_path": {"height_A": 0.59, "nearest_neighbours_A": {"S": [2.2, 2.26, 2.28, 2.31], "Ta": [2.34, 2.42, 2.56]}, "guest_hirshfeld_moment_muB": 0.93, "guest_bader_charge_e": 0.31, "sheet_bonds_opened": ["S–Ta from 2.48 to 3.81 Å"], "largest_move_of_a_sheet_atom_A": 0.8, "cell_moment_muB": {"rev-vdW-DF2": 1.05, "r²SCAN+rVV10": 3.12, "RPBE": 1.52}, "work_function_of_the_upper_face_eV": 5.88, "energy_of_bending_the_sheet_alone_eV": 3.14}, "path": {"about": "From above to below, in rev-vdW-DF2, without the finer mesh. Energies count from the landing from above, and the images' include the smearing's entropy.", "steps": [{"minimum_eV": 0.0, "height_A": 1.99, "nearest_neighbours_A": {"S": [2.15, 2.15, 2.15], "Ta": [2.79, 2.79, 2.8]}}, {"hop": "a copy of another by symmetry", "top_eV": 2.37, "images_height_A": [1.99, 1.9, 1.62, 1.96, 1.74, 0.59, -0.0], "images_eV": [0.01, 0.99, 1.07, 0.8, 0.5, 2.36, 1.62], "images_cell_moment_muB": [4.6, 2.5, 2.1, 2.3, 2.7, 1.1, 0.0], "its_dips_relaxed": [{"minimum_eV": 0.0, "height_A": 1.99, "nearest_neighbours_A": {"S": [2.15, 2.15, 2.15], "Ta": [2.79, 2.79, 2.8]}}]}, {"minimum_eV": 1.64, "height_A": 0.0, "nearest_neighbours_A": {"S": [2.33, 2.33, 2.33, 2.33, 2.33, 2.33], "Ta": [2.39, 2.39, 2.39]}}, {"hop": "climbed", "top_eV": 2.37, "images_height_A": [0.0, -0.59, -1.74, -1.96, -1.62, -1.9, -1.99], "images_eV": [1.62, 2.36, 0.5, 0.8, 1.07, 0.99, 0.01], "images_cell_moment_muB": [0.0, 1.1, 2.7, 2.3, 2.1, 2.5, 4.6], "its_dips_relaxed": [{"minimum_eV": 0.0, "height_A": -1.99, "nearest_neighbours_A": {"S": [2.15, 2.15, 2.15], "Ta": [2.79, 2.79, 2.8]}}]}, {"minimum_eV": 0.0, "height_A": -1.99, "nearest_neighbours_A": {"S": [2.15, 2.15, 2.15], "Ta": [2.79, 2.79, 2.8]}}], "higher_paths_tops_eV": [2.68]}, "structures": {"about": "Cartesian positions in Å, from rev-vdW-DF2, of the guest and of 24 of the sheet's atoms about its way.", "cell": [[13.302, 0.0, 0.0], [-6.651, 11.52, 0.0], [0.0, 0.0, 17.0]], "empty": ["Ta 0.00 1.92 0.00", "S 1.66 0.96 1.57", "S 1.66 0.96 -1.57", "S 0.00 3.84 1.57", "S 0.00 3.84 -1.57", "Ta 3.34 -3.84 0.00", "Ta 1.66 -0.96 0.00", "S 3.32 -1.92 1.56", "S 3.32 -1.92 -1.56", "Ta 3.31 1.92 0.00", "Ta -3.32 -3.83 0.00", "S -1.67 -4.80 1.57", "S -1.67 -4.80 -1.56", "S -3.33 -1.92 1.57", "S -3.33 -1.92 -1.57", "Ta -3.33 1.92 0.00", "S -1.66 0.96 1.57", "S -1.66 0.96 -1.57", "Ta -0.01 -3.83 0.00", "S 1.66 -4.80 1.55", "S 1.66 -4.80 -1.55", "Ta -1.67 -0.96 0.00", "S 0.00 -1.92 1.57", "S 0.00 -1.92 -1.57"], "landing_from_above": ["Fe 0.00 0.00 2.05", "Ta 0.00 1.96 0.06", "S 1.83 1.05 1.66", "S 1.64 0.95 -1.48", "S 0.00 3.88 1.60", "S 0.00 3.83 -1.56", "Ta 3.30 -3.83 0.00", "Ta 1.71 -0.99 0.06", "S 3.36 -1.94 1.60", "S 3.32 -1.92 -1.56", "Ta 3.39 1.94 -0.03", "Ta -3.31 -3.83 -0.01", "S -1.67 -4.84 1.53", "S -1.67 -4.79 -1.60", "S -3.36 -1.94 1.60", "S -3.31 -1.92 -1.56", "Ta -3.37 1.94 -0.03", "S -1.83 1.06 1.67", "S -1.64 0.95 -1.49", "Ta 0.01 -3.90 -0.03", "S 1.67 -4.84 1.54", "S 1.67 -4.79 -1.61", "Ta -1.70 -0.98 0.06", "S 0.00 -2.11 1.66", "S 0.00 -1.90 -1.48"], "top_of_the_path": ["Fe -0.02 -0.36 0.63", "Ta -0.15 2.09 -0.07", "S 1.56 0.95 1.70", "S 1.55 0.81 -1.33", "S -0.04 3.86 1.55", "S -0.01 3.93 -1.62", "Ta 3.38 -3.97 0.09", "Ta 2.15 -1.16 0.28", "S 3.70 -2.06 1.78", "S 3.42 -2.02 -1.52", "Ta 3.31 1.81 0.12", "Ta -3.36 -3.85 -0.09", "S -1.75 -4.76 1.63", "S -1.58 -4.75 -1.47", "S -3.26 -1.83 1.25", "S -3.52 -2.07 -1.87", "Ta -3.42 1.99 -0.16", "S -1.76 0.90 1.37", "S -1.78 1.28 -1.92", "Ta 0.07 -3.93 0.27", "S 1.77 -4.90 1.72", "S 1.63 -4.73 -1.45", "Ta -2.07 -0.66 -0.62", "S 0.38 -2.09 1.92", "S -0.02 -1.85 -1.07"]}, "run_times": ["relaxation with rev-vdW-DF2 in our DFT code (3 atoms): 9 s on 8 vCPUs (AMD EPYC).", "starting structures, relaxed by the learned potential PET-MAD-S 1.6 (48 atoms): 29 s on 4 vCPUs (AMD EPYC).", "rev-vdW-DF2 relaxations in our DFT code, with searches for lower electronic states, 17 runs (48 to 49 atoms): 63 to 837 s each on 16 vCPUs (AMD EPYC, Intel Xeon).", "a search for resting places and paths, by the learned potential PET-MAD-S 1.6 (49 atoms): 938 s on 8 vCPUs (AMD EPYC).", "rev-vdW-DF2 climbing elastic band in our DFT code, with a search for lower electronic states at its top, 8 runs (49 atoms): 1,297 to 3,184 s each on 16 vCPUs (AMD EPYC).", "single points in our DFT code, with searches for lower electronic states, by rev-vdW-DF2, r²SCAN+rVV10, RPBE, 4 runs (1 to 49 atoms): 550 to 2,543 s each on 16 vCPUs (AMD EPYC, Intel Xeon).", "single points in our DFT code, with searches for lower electronic states, by rev-vdW-DF2 (48 atoms): 219 s on 16 vCPUs (AMD EPYC).", "rev-vdW-DF2 relaxation of the solid metal in our DFT code (1 atoms): 16 s on 8 vCPUs (Intel Xeon)."]}